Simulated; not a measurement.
{"formula": "Sr(OH)2", "space_group": "Pnma", "property": "relaxed structure and ground state", "method": {"name": "rev-vdW-DF2", "program": "VASP 6.6.1", "in_general": "The crystal is relaxed with density functional theory in VASP, a plane-wave PAW code, using rev-vdW-DF2, a nonlocal van der Waals functional, with spin. DFT starts from a learned potential's guess (PET-MAD or PET-OMat) where that lies near the starting structure, and from the starting structure too where the guess goes far. A few collinear magnetic orders are tried wherever a moment survives, and the relaxation keeps the starting symmetry unless such an order lowers it. All this is at 0 K, for perfectly ordered crystals, without zero-point energy, spin–orbit coupling or a Hubbard U. VASP gives the energies, forces and stresses, and our own optimiser moves the atoms and the cell, with the stress corrected for the finite cutoff."}, "values": {"volume_Å3_per_atom": 11.62, "density_g_per_cm3": 3.48, "formation_energy_eV_per_atom": -1.927, "band_gap_eV": 4.07, "least_direct_gap_eV": 4.25, "magnetic_order": "none"}, "structure": {"cell": {"a": 9.863, "b": 3.909, "c": 6.027}, "sites": [["Sr", "4c", 0.1595, 0.25, 0.1022], ["O", "4c", 0.3744, 0.25, 0.873], ["O", "4c", 0.3941, 0.25, 0.347], ["H", "4c", 0.4079, 0.25, 0.185], ["H", "4c", 0.4733, 0.25, 0.8715]], "relaxed_in": "rev-vdW-DF2", "starting_structure": "a calculated one from the Materials Project", "before_relaxation": {"space_group": "Pnma", "cell": {"a": 9.838, "b": 3.913, "c": 6.011}, "sites": [["Sr", "4c", 0.1595, 0.25, 0.1024], ["O", "4c", 0.3752, 0.25, 0.8731], ["O", "4c", 0.3937, 0.25, 0.3457], ["H", "4c", 0.4079, 0.25, 0.1849], ["H", "4c", 0.4735, 0.25, 0.8713]]}}, "notes_on_the_results": {"notes": ["Relaxed Sr(OH)₂: space group Pnma, 20 atoms in the primitive cell, 11.62 Å³ per atom, 3.48 g/cm³", "Neighbours: Sr has 7 O at 2.53 to 2.74 Å. O1 has 1 H at 0.98 Å and 3 Sr (1 at 2.53 and 2 at 2.57 Å). O2 has 1 H at 0.99 Å and 4 Sr (2 at 2.54, 1 at 2.64 and 1 at 2.74 Å). H1 has 1 O at 0.99 Å, and faces 1 O at 1.91 Å (O–H···O 162°). H2 has 1 O at 0.98 Å, and faces 2 O at 2.70 Å (O–H···O 119°). The shortest Sr–Sr distance is 3.90 Å.", "Formation energy: −1.927 eV per atom, from fcc Sr (space group Fm-3m), O₂ molecules and H₂ molecules.", "Magnetism: no moments survive from a start with parallel spins.", "Band gap (rev-vdW-DF2): 4.07 eV, indirect, from the zone-boundary point k = (0, 0, 0.5) to Γ. The least direct gap is 4.25 eV, at Γ. Here k is in the reciprocal axes of the conventional cell."]}, "run_times": {"this_calculation": ["VASP, rev-vdW-DF2 single point, 2 runs (20 atoms): 50 s (24 k-points, spin-polarised, light settings) and 63 s (108 k-points) on 32 vCPUs.", "The learned potential PET-OMat, finite-difference Hessian to precondition DFT's relaxation (20 atoms): 21 s on 4 vCPUs (Intel Xeon).", "VASP, rev-vdW-DF2 relaxation (20 atoms, 24 k-points, 4 steps): 2.3 min on 32 vCPUs (AMD EPYC).", "VASP, rev-vdW-DF2 single point with band energies (20 atoms, 40 k-points, bands at 101 k-points): 3.4 min on 32 vCPUs (AMD EPYC).", "Together these used 4.1 vCPU-hours."]}}